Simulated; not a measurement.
{"formula": "NdAlO3", "space_group": "R-3c", "property": "relaxed structure and ground state", "method": {"name": "r²SCAN0", "program": "our DFT code", "in_general": "The crystal is relaxed with density functional theory in our DFT code, a plane-wave PAW code, using r²SCAN0, a hybrid of r²SCAN with a quarter of exact exchange, with spin. DFT starts from a learned potential's guess (PET-MAD or PET-OMat) where that lies near the starting structure, and from the starting structure too where the guess goes far. A few collinear magnetic orders are tried wherever a moment survives, and the relaxation keeps the starting symmetry unless such an order lowers it. All this is at 0 K, for perfectly ordered crystals, without zero-point energy, spin–orbit coupling, a Hubbard U or long-range dispersion forces. Here r²SCAN relaxes each crystal first and searches its magnetic orders. r²SCAN0 then relaxes it again on a coarser k-mesh, and its energy is corrected to the usual mesh by the change that r²SCAN shows between the two. In HSE06, where we tested it, that leaves an error of about 2 meV per atom in an insulator, and up to 20 in a metal. Where both functionals give a crystal no moments and a gap of over 0.15 eV, and r²SCAN shows that the coarser mesh displaces its structure, that is corrected in the same way.", "caveats": ["Holding 4f in the core can leave false steps in formation energy against La and Lu, which keep it in the valence. We haven't measured them in r²SCAN0. A frozen 4f shell overstates the lanthanides' contraction. In our r²SCAN tests against measured cells, insulators' volumes were typically 2% too large with Pr or Nd and 1 to 2% too small with Dy to Tm, against 0.5% too large with Y, La or Lu.", "Our PAW files hold the 4f electrons of Nd in the core, as those of a trivalent ion, so its 4f moments and levels are left out unless a method treats that shell by name."]}, "notes": ["Nd is calculated as trivalent, with its 4f electrons held in the core, so their moment and levels are left out. Its PAW file is pslibrary's, regenerated by Quantum ESPRESSO 7.5's atomic code with an added f projector that was set by agreement with VASP.", "Holding 4f in the core can leave false steps in formation energy against La and Lu, which keep it in the valence. We haven't measured them in r²SCAN0. A frozen 4f shell overstates the lanthanides' contraction. In our r²SCAN tests against measured cells, insulators' volumes were typically 2% too large with Pr or Nd and 1 to 2% too small with Dy to Tm, against 0.5% too large with Y, La or Lu."], "structure": {"cell": {"a": 5.303, "c": 12.843}, "sites": [["Nd", "6a", 0, 0, 0.25], ["Al", "6b", 0, 0, 0], ["O", "18e", 0.4531, 0, 0.25]], "relaxed_in": "r²SCAN0", "starting_structure": "a calculated one from the Materials Project", "before_relaxation": {"space_group": "R-3c", "cell": {"a": 5.331, "c": 12.89}, "sites": [["Nd", "6a", 0, 0, 0.25], ["Al", "6b", 0, 0, 0], ["O", "18e", 0.4509, 0, 0.25]]}}, "values": {"volume_Å3_per_atom": 10.43, "density_g_per_cm3": 6.98, "formation_energy_eV_per_atom": -3.671, "band_gap_eV": 6.85, "least_direct_gap_eV": 6.89, "magnetic_order_without_4f_moments": "none"}, "notes_on_the_results": {"notes": ["Relaxed NdAlO₃: space group R-3c, 10 atoms in the primitive cell, 10.43 Å³ per atom, 6.98 g/cm³", "Neighbours: Nd has 12 O (3 at 2.40, 6 at 2.64 and 3 at 2.90 Å) [NdO₁₂ cuboctahedron]. Al has 6 O at 1.88 Å [AlO₆ octahedron]. O has 2 Al at 1.88 Å (165° apart) and 4 Nd (1 at 2.40, 2 at 2.64 and 1 at 2.90 Å). The shortest Nd–Al distance is 3.21 Å, Nd–Nd 3.74 Å and Al–Al 3.74 Å.", "Formation energy: −3.671 eV per atom, from double hcp Nd (space group P6_3/mmc), fcc Al (space group Fm-3m) and O₂ molecules.", "Magnetism: no moments. Nd's 4f moment is left out, since its 4f electrons are held in the core.", "r²SCAN had relaxed the crystal to 10.61 Å³ per atom.", "Band gap (r²SCAN0): 6.85 eV, indirect, from the zone-boundary point k = (0, 0.5, 1) to Γ. The least direct gap is 6.89 eV, at Γ. On this structure r²SCAN's gap is 4.75 eV, and its least direct gap is 4.78 eV. Here k is in the reciprocal axes of the conventional cell."]}, "run_times": {"this_calculation": ["Our DFT code, r²SCAN single point, 4 runs (10 atoms): from 1 s (3×3×3 k-mesh) to 7 s (108 k-points, spin-polarised) on 4 vCPUs (AMD EPYC), summing to 15 s.", "Our DFT code, r²SCAN relaxation (10 atoms, 108 k-points, 6 steps): 8 s on 4 vCPUs (AMD EPYC).", "Our DFT code, r²SCAN0 relaxation (10 atoms, 3×3×3 k-mesh, 6 steps): 31 s on 16 vCPUs (AMD EPYC).", "Our DFT code, r²SCAN single point with band energies, 2 runs (10 atoms, 108 k-points): 3 s (bands at 16 k-points) and 4 s (bands at 66 k-points) on 4 vCPUs (AMD EPYC).", "Our DFT code, r²SCAN0 single point with band energies (10 atoms, 4×4×4 k-mesh, bands at 1 k-point): 10 s on 16 vCPUs (AMD EPYC).", "Together these used 13 vCPU-minutes."]}}